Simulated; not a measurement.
{"material": "amorphous SiO₂/largely crystalline HfO₂ with an oxide layer of 75% Ti and 25% Eu", "family": "dipole layers between amorphous silica and largely crystalline hafnia", "design": {"dopant": "Eu", "codopant": "Ti", "share": 75}, "added_cations_1e14_per_cm2": {"Eu": 1.81, "Ti": 5.44}, "method": "Learned potentials made this structure. NEP89 quenched the two films, and PET-MAD relaxed them, and then, with every mass set to 25 u, melted the middle of the stack at 5000 K, held it at 3200 K for 4.5 ps, cooled it to 1400 K in 9 ps and then to 100 K, and relaxed it. r²SCAN in VASP at 420 eV (PAW, Γ point, dipole correction) then relaxed it for up to 12 steps, towards 0.12 eV/Å. Atoms tagged 0 stayed where the potentials put them, and those tagged 2 moved as one body. A threshold shift is the vacuum step of a blank, which is the same stack with a layer of HfO₂, less this stack's. The learned potential is poor for open 4f shells, so it melted Y in place of Eu, and only the DFT relaxation tells the two apart. There Eu is trivalent, with its 4f electrons held in the core, so their levels are left out of the gap. Our DFT code has no PAW file of Eu, Gd or Yb with 4f in the core, so VASP calculated these cells. The undoped ones are our DFT code's.", "check_against_measurements": "This method missed its check: for six elements, differences between mean shifts were 0.32 V off, where 0.25 was allowed and predicting no change gives 0.44. That supports a large change's direction, and not its size. The other quantities are unchecked. No measured shift was compared for Eu. Measured with Ti alone, in other stacks: about +0.25 V for 1 nm of its oxide (Maeng et al., Applied Physics Letters 96, 082905, 2010).", "limits": "There is no silicon channel, gate metal or fixed charge, and the layer was put at the interface by hand. The potentials have no explicit long-range electrostatics. PET-MAD's energies favour large dipoles more than r²SCAN's do, so it probably exaggerates differences between layers. The slab's free faces can set its gap. The melt's height is fixed by an assumed volume for each oxide, which the added thickness mostly repeats.", "note": "This is one small glass. Its step scatters from glass to glass by 0.6 to 1.2 V, depending on the layer, so only the mean of many is a prediction. A state's shares are of its weight inside VASP's PAW spheres, and another division would give other shares.", "zero_of_the_shifts": "The blank only adds HfO₂ to HfO₂, which should shift nothing, yet its vacuum step lies 0.26 ± 0.05 V from that of the stack with no layer, for an unknown cause. So the zero of these shifts is unsure by about that much, and those from the blank were mostly more negative than the measured ones. This layer's mean shift is negative from the blank and positive from the stack with no layer, so the calculation doesn't show which way it moves a threshold.", "threshold_shift_of_all_cells_V": {"mean": -0.197, "standard_error": 0.057, "cells": 125, "mean_from_the_stack_with_no_layer": 0.061}, "r2SCAN": {"vacuum_step_hafnia_less_silica_eV": -1.959, "slab_gap_eV": 2.516, "highest_filled_state_shares": {"O": 0.81, "Si": 0.0, "Hf": 0.0, "Ti": 0.02, "Eu": 0.16}, "lowest_empty_state_shares": {"O": 0.07, "Si": 0.0, "Hf": 0.02, "Ti": 0.91, "Eu": 0.0}, "threshold_shift_V": 0.594, "largest_force_left_eV_per_angstrom": 0.071, "dopants": {"Eu": {"effective_coordination_number": 6.27, "oxygen_bond_angstrom": 2.335, "share_of_its_oxygens_on_Si": 0.15, "share_of_its_oxygens_on_Hf": 0.69}, "Ti": {"effective_coordination_number": 4.25, "oxygen_bond_angstrom": 1.87, "share_of_its_oxygens_on_Si": 0.25, "share_of_its_oxygens_on_Hf": 0.62}}, "Si_O_Si_bridges": 44, "oxygens_on_one_Si": 8, "O_O_bonds": 0}, "structure_from_the_learned_potentials": {"cell_angstrom": [10.5, 10.5, 29.0], "elements": "O O O O O Si Si O Si Si Si Si O O O O O O Si O O O Si O Si Si O Si Si O O O O O O Si O O O O Si O O O O Si Si Si O O O Si Si Si O O O O O O O Si O O O Si O O Si Si O O Hf O O O Hf Hf O O O O Hf O O Hf O O Hf O Hf O O O Hf O O O O O Hf Hf O O O O O O O Hf O O O O O O O Hf Hf Hf Hf O O O O O Hf O O Hf Hf O O Hf Hf O O Hf Hf O Hf Hf O O O O Ti O O O O O O Ti Eu O Ti Ti Ti O Eu Ti O O O O O", "tags": "00011101110100101100001110110011101000110001010010101100001001111000111112211211212111211122221112222112222221121112112221112222221211211211122111111111111111111111111", "positions_angstrom": [[0.65, 7.372, 8.615], [7.923, 1.244, 8.843], [8.606, 9.774, 5.83], [2.455, 2.854, 13.075], [3.26, 9.789, 10.304], [8.2, 6.498, 9.862], [7.054, 9.508, 6.273], [7.118, 6.052, 10.961], [8.211, 2.798, 9.183], [6.338, 4.608, 10.96], [3.577, 5.791, 7.205], [2.192, 8.012, 15.24], [9.646, 9.429, 8.138], [1.666, 3.479, 5.278], [8.926, 7.915, 10.115], [0.365, 2.667, 7.376], [0.49, 4.317, 11.931], [3.464, 6.658, 11.287], [6.63, 6.561, 7.008], [2.725, 1.775, 6.9], [2.504, 6.864, 6.606], [7.392, 6.573, 8.453], [2.64, 1.318, 12.644], [1.604, 0.975, 11.443], [7.614, 4.318, 13.358], [6.426, 0.661, 8.581], [5.616, 0.442, 9.954], [9.695, 4.162, 11.013], [10.016, 9.482, 6.57], [9.395, 3.806, 5.506], [9.612, 2.883, 10.007], [9.412, 5.413, 10.007], [5.294, 9.128, 11.909], [0.58, 0.2, 6.387], [7.981, 3.27, 14.532], [1.262, 1.297, 7.39], [8.175, 3.65, 7.819], [7.003, 2.709, 5.579], [7.012, 3.416, 10.085], [5.031, 4.937, 10.071], [0.353, 3.848, 6.23], [1.536, 0.612, 8.818], [5.041, 6.431, 7.297], [4.133, 0.982, 12.104], [3.737, 4.37, 6.46], [3.352, 6.692, 12.941], [5.783, 1.675, 5.889], [3.136, 2.977, 5.894], [8.572, 3.961, 12.109], [4.432, 2.27, 5.161], [2.241, 0.557, 13.989], [7.929, 3.869, 6.232], [3.509, 5.399, 10.17], [1.76, 10.41, 10.24], [6.676, 9.743, 7.846], [6.801, 7.912, 6.103], [5.627, 1.62, 7.523], [6.175, 0.134, 5.447], [4.772, 6.741, 13.852], [0.434, 5.36, 6.846], [0.163, 8.031, 6.153], [10.212, 8.496, 9.335], [0.63, 9.272, 10.403], [6.148, 4.223, 12.535], [2.616, 7.984, 13.639], [0.928, 6.899, 7.059], [2.892, 5.455, 8.637], [7.207, 5.324, 6.121], [4.608, 10.32, 11.056], [2.031, 4.167, 12.287], [2.733, 4.17, 10.845], [2.501, 5.362, 13.265], [10.379, 2.698, 17.794], [1.505, 0.096, 21.826], [10.249, 8.201, 23.836], [10.266, 6.492, 20.115], [3.162, 7.809, 18.453], [3.252, 1.512, 22.309], [1.373, 8.785, 18.292], [10.304, 1.3, 20.247], [6.753, 0.143, 23.78], [4.648, 3.806, 18.046], [10.25, 6.761, 22.312], [5.23, 9.156, 18.184], [1.545, 6.311, 18.086], [8.402, 4.971, 19.732], [5.0, 7.876, 22.022], [7.247, 10.05, 16.314], [8.667, 0.188, 19.65], [3.396, 5.086, 15.954], [5.001, 9.349, 23.411], [8.512, 5.347, 21.826], [3.251, 0.143, 23.782], [8.498, 7.873, 22.024], [3.233, 2.382, 18.421], [3.269, 9.262, 19.854], [1.434, 1.242, 18.245], [6.747, 8.202, 23.838], [5.001, 2.627, 22.019], [6.753, 5.392, 23.781], [5.001, 4.098, 23.409], [1.483, 5.031, 19.716], [6.612, 6.526, 20.109], [10.254, 5.392, 23.786], [3.251, 5.394, 23.784], [3.252, 8.203, 23.836], [8.512, 0.096, 21.826], [1.504, 5.346, 21.827], [10.253, 0.141, 23.784], [6.691, 7.578, 18.209], [10.17, 3.979, 19.489], [8.502, 2.624, 22.024], [3.198, 6.505, 20.104], [6.799, 0.829, 20.2], [9.054, 1.106, 17.914], [1.501, 7.874, 22.025], [10.194, 9.296, 19.949], [10.018, 7.835, 18.513], [3.25, 6.763, 22.311], [6.749, 6.763, 22.312], [1.502, 9.348, 23.411], [5.079, 1.329, 18.298], [3.174, 3.911, 20.03], [7.885, 5.762, 13.991], [5.006, 0.1, 21.826], [10.253, 2.951, 23.833], [8.502, 9.347, 23.411], [6.75, 2.953, 23.835], [1.504, 2.624, 22.022], [1.504, 4.097, 23.411], [4.955, 0.012, 19.768], [3.254, 2.952, 23.836], [6.172, 4.734, 16.293], [4.893, 5.056, 19.682], [6.75, 1.514, 22.31], [1.775, 3.768, 17.933], [6.254, 1.938, 16.167], [8.505, 4.098, 23.41], [1.414, 10.357, 19.72], [6.681, 3.962, 19.489], [5.314, 0.176, 16.471], [10.253, 1.511, 22.309], [5.002, 5.348, 21.825], [3.28, 1.244, 20.151], [3.34, 1.127, 16.495], [1.49, 9.365, 15.74], [5.651, 8.534, 13.599], [8.106, 8.856, 18.821], [7.372, 8.528, 13.825], [9.342, 10.191, 14.77], [8.262, 3.493, 17.451], [4.972, 9.731, 14.75], [4.838, 6.438, 18.084], [1.57, 5.281, 16.473], [8.411, 5.401, 15.997], [6.521, 7.268, 16.255], [8.364, 8.901, 15.368], [1.715, 0.665, 15.691], [6.362, 3.263, 17.436], [9.359, 7.804, 16.528], [8.468, 1.461, 15.635], [4.89, 6.088, 15.975], [1.209, 6.73, 15.434], [3.461, 7.75, 16.304], [8.386, 6.24, 18.219], [10.449, 4.464, 16.399], [0.288, 1.837, 15.937]]}, "structure_after_r2SCAN": {"cell_angstrom": [10.5, 10.5, 29.0], "elements": "O O O O O Si Si O Si Si Si Si O O O O O O Si O O O Si O Si Si O Si Si O O O O O O Si O O O O Si O O O O Si Si Si O O O Si Si Si O O O O O O O Si O O O Si O O Si Si O O Hf O O O Hf Hf O O O O Hf O O Hf O O Hf O Hf O O O Hf O O O O O Hf Hf O O O O O O O Hf O O O O O O O Hf Hf Hf Hf O O O O O Hf O O Hf Hf O O Hf Hf O O Hf Hf O Hf Hf O O O O Ti O O O O O O Ti Eu O Ti Ti Ti O Eu Ti O O O O O", "tags": "00011101110100101100001110110011101000110001010010101100001001111000111112211211212111211122221112222112222221121112112221112222221211211211122111111111111111111111111", "positions_angstrom": [[0.65, 7.372, 8.615], [7.923, 1.244, 8.843], [8.606, 9.774, 5.83], [2.431, 2.791, 13.104], [3.214, 9.777, 10.282], [8.172, 6.48, 9.873], [7.054, 9.508, 6.273], [7.066, 6.026, 10.951], [8.2, 2.795, 9.171], [6.28, 4.588, 10.912], [3.577, 5.791, 7.205], [1.94, 7.89, 15.178], [9.646, 9.429, 8.138], [1.666, 3.479, 5.278], [8.915, 7.889, 10.117], [0.365, 2.667, 7.376], [0.437, 4.212, 11.95], [3.352, 6.612, 11.268], [6.63, 6.561, 7.008], [2.725, 1.775, 6.9], [2.504, 6.864, 6.606], [7.392, 6.573, 8.453], [2.583, 1.262, 12.634], [1.56, 0.991, 11.41], [7.486, 4.266, 13.318], [6.426, 0.661, 8.581], [5.597, 0.434, 9.951], [9.639, 4.111, 11.041], [10.016, 9.482, 6.57], [9.395, 3.806, 5.506], [9.585, 2.856, 10.014], [9.367, 5.383, 10.06], [5.196, 9.076, 11.86], [0.58, 0.2, 6.387], [7.755, 3.244, 14.542], [1.262, 1.297, 7.39], [8.175, 3.65, 7.819], [7.003, 2.709, 5.579], [6.987, 3.409, 10.056], [4.974, 4.915, 10.048], [0.353, 3.848, 6.23], [1.536, 0.612, 8.818], [5.041, 6.431, 7.297], [4.085, 0.942, 12.102], [3.737, 4.37, 6.46], [3.189, 6.636, 12.905], [5.783, 1.675, 5.889], [3.136, 2.977, 5.894], [8.516, 3.881, 12.14], [4.432, 2.27, 5.161], [2.1, 0.44, 13.914], [7.929, 3.869, 6.232], [3.451, 5.353, 10.164], [1.717, 10.404, 10.229], [6.676, 9.743, 7.846], [6.801, 7.912, 6.103], [5.627, 1.62, 7.523], [6.175, 0.134, 5.447], [4.586, 6.688, 13.833], [0.434, 5.36, 6.846], [0.163, 8.031, 6.153], [10.193, 8.484, 9.333], [0.593, 9.268, 10.41], [6.053, 4.16, 12.469], [2.4, 7.898, 13.592], [0.928, 6.899, 7.059], [2.892, 5.455, 8.637], [7.207, 5.324, 6.121], [4.561, 10.305, 11.022], [1.98, 4.076, 12.28], [2.696, 4.107, 10.843], [2.388, 5.294, 13.247], [10.152, 2.551, 17.728], [1.187, -0.147, 21.73], [9.932, 7.959, 23.74], [9.977, 6.287, 20.03], [2.828, 7.616, 18.373], [2.935, 1.27, 22.213], [1.056, 8.606, 18.229], [10.004, 1.093, 20.169], [6.436, -0.1, 23.685], [4.376, 3.65, 17.981], [9.933, 6.518, 22.216], [5.016, 9.034, 18.107], [1.275, 6.138, 18.01], [8.172, 4.73, 19.579], [4.683, 7.633, 21.926], [7.023, 9.924, 16.203], [8.362, 0.033, 19.551], [3.173, 4.961, 15.899], [4.684, 9.106, 23.315], [8.195, 5.105, 21.731], [2.934, -0.099, 23.686], [8.181, 7.631, 21.929], [2.965, 2.214, 18.374], [2.974, 9.075, 19.726], [1.171, 1.095, 18.193], [6.43, 7.959, 23.743], [4.684, 2.384, 21.923], [6.435, 5.149, 23.685], [4.684, 3.856, 23.314], [1.225, 4.845, 19.634], [6.246, 6.382, 20.039], [9.937, 5.15, 23.69], [2.934, 5.151, 23.688], [2.935, 7.961, 23.741], [8.195, -0.147, 21.731], [1.186, 5.103, 21.731], [9.936, -0.101, 23.688], [6.393, 7.43, 18.204], [9.968, 3.776, 19.45], [8.184, 2.382, 21.928], [2.886, 6.315, 20.028], [6.496, 0.64, 20.118], [8.787, 1.005, 17.835], [1.183, 7.631, 21.93], [9.88, 9.138, 19.869], [9.703, 7.675, 18.477], [2.932, 6.521, 22.215], [6.432, 6.52, 22.216], [1.184, 9.106, 23.316], [4.745, 1.144, 18.264], [2.9, 3.723, 19.962], [7.748, 5.724, 13.917], [4.689, -0.143, 21.73], [9.936, 2.709, 23.738], [8.184, 9.105, 23.315], [6.432, 2.71, 23.739], [1.187, 2.382, 21.926], [1.186, 3.855, 23.315], [4.644, -0.177, 19.692], [2.936, 2.709, 23.74], [5.948, 4.652, 16.281], [4.594, 4.9, 19.612], [6.433, 1.272, 22.215], [1.54, 3.614, 17.849], [6.07, 1.818, 16.232], [8.188, 3.855, 23.315], [1.114, 10.175, 19.63], [6.362, 3.829, 19.465], [5.107, 0.056, 16.455], [9.936, 1.268, 22.214], [4.685, 5.106, 21.729], [2.961, 1.04, 20.09], [3.115, 1.029, 16.428], [1.258, 9.248, 15.682], [5.437, 8.474, 13.565], [7.814, 8.731, 18.719], [7.165, 8.391, 13.759], [9.179, 9.987, 14.683], [8.058, 3.506, 17.634], [4.734, 9.672, 14.718], [4.536, 6.31, 18.018], [1.34, 5.118, 16.382], [8.223, 5.336, 15.961], [6.262, 7.16, 16.239], [8.147, 8.737, 15.3], [1.516, 0.547, 15.61], [6.126, 3.209, 17.426], [9.126, 7.632, 16.48], [8.272, 1.303, 15.502], [4.649, 6.02, 15.946], [0.968, 6.594, 15.364], [3.201, 7.632, 16.253], [8.096, 6.147, 18.217], [10.222, 4.267, 16.33], [0.075, 1.699, 15.87]]}, "run_times": ["melt and quench of 2 cells with the learned potential PET-MAD, 64 runs (167 atoms): 2,162 to 5,588 s each on 4 vCPUs (AMD EPYC, Intel Xeon).", "r²SCAN relaxation in VASP, 128 runs (167 atoms): 905 to 18,581 s each on 16 vCPUs (AMD EPYC, Intel Xeon).", "HSE06 single point in VASP, 4 runs (167 atoms): 1,545 to 2,309 s each on 16 vCPUs (AMD EPYC)."]}